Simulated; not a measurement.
{"material": "amorphous Sc₀.₈Si₀.₂O₁.₆ on GaN", "family": "amorphous insulators on GaN and silicon carbide", "design": {"channel": "GaN", "host": "Sc", "guest": "Si", "share": 0.2, "nitrogen": 0}, "what": "band alignment of amorphous Sc₀.₈Si₀.₂O₁.₆ on GaN(0001)", "method": "The line-up is the mean of 10 stacks in r²SCAN, and the insulator's edges are the median of 6 vibrating cells in dielectric-dependent PBE0. All were quenched with the learned potential PET-MAD. The channel's edges are HSE06's, with spin–orbit coupling. The code is our DFT code, but for the channel's lattice and spin–orbit shift and the permittivity, which are VASP's. The interfaces are abrupt, with no interlayer. A stack has a gap if r²SCAN gives it over 0.3 eV at its one k-point. The others are averaged in, and the barriers are unsound if they are the majority. VASP is version 6.6.1, in our patched build r9 for the channel, and our patched build r10 for the permittivity. Stacks and cells of the glass are tested by their structures, with limits of our own, and those that fail are left out of the means. A stack fails if no chain of bonds leads through its insulator, if it holds a molecule of N₂, or if it partly crystallised. A cell of the glass fails for either of the last two reasons, and also counts as partly crystallised if neighbouring cations' bond-order vectors q₆ overlap by over 0.5 on average. One with a bond between two anions is also run in r²SCAN on 2×2×2 k-points, and fails unless it has a gap of at least 0.5 eV there. Any that fail several tests are counted under only one. The method's own check against measurements was made without these tests. PET-MAD gives forces in two ways, as the gradient of its energy and by a quicker direct prediction, which needn't agree with it. The glass alone was quenched with the gradient. The stacks, and the glasses in the method's own check against measurements, were quenched with the direct forces. On average, the middles of the stacks' films are 83% as dense as the glass. The optical permittivity is from r²SCAN in VASP.", "check_against_measurements": {"summary": "Barriers for holes were compared with 18 photoemission values from three groups, mostly of simple oxides on GaN. A change of insulator within one group's values was 0.63 eV off, against 1.03 eV for predicting no change, but among the metal oxides alone it was hardly better than predicting no change. Barriers for electrons failed the same check (1.6 eV off, no better than no change), and oxynitrides, the interface's own dipole and the other properties are unchecked.", "properties": {"barrier for holes": {"bar": "missed, with an error in a change of 0.63 eV, where 0.5 was allowed and predicting no change gives 1.03", "least_change_taken_as_resolved": "0.65 eV"}}, "failed": {"barrier for electrons": "an error in a change of 1.63 eV, against a bar of 0.50 and 1.60 for predicting no change"}}, "known_limit": "Against 12 measured cases on GaN and SiC, ten of this method's conduction edges were within about 0.8 eV, as often high as low. MgO's was about 3 eV too low, and that of an oxide of Al and Ti 1.5 eV too high. So a change in the barrier for electrons between insulators was no better than predicting none.", "caveats": ["By our own rule, a cell is partly crystallised if its cations' strongest Bragg peak is over half a perfect crystal's. Glassy ones have 0.15 to 0.4 of it, and some lie between.", "The hybrid's gaps of these glasses can miss those of real films by about 2 eV either way. Silica's is 9.9 eV against a measured 8.9 (Afanas'ev and Stesmans, 2000), and MgO's barriers on GaN are 2.3 eV for holes and 0.1 for electrons, against a measured 1.2 and 2.8 (Supardan and colleagues, 2019)."], "percent_of_stacks_with_a_gap": 100.0, "channel_gap_ev": 3.154, "values": {"electron_barrier_ev": 2.236, "hole_barrier_ev": 0.926, "insulator_gap_ev": 6.316, "density_g_cm3": 3.435, "optical_permittivity": 3.733}, "standard_errors_of_sampling": {"electron_barrier_ev": 0.122, "hole_barrier_ev": 0.104, "insulator_gap_ev": 0.137, "density_g_cm3": 0.046, "optical_permittivity": 0.043}, "tests_of_the_structures": {"stacks": {"calculated": 10, "passed": 10}, "cells_of_the_glass": {"calculated": 6, "passed": 6}}, "definitions": "The barrier for holes is the channel's valence edge less the insulator's, and that for electrons is the insulator's conduction edge less the channel's. By our own rule, the glass's valence edge passes over one filled level for every 20 anions, which in oxides usually puts it 0.2 to 0.7 eV under the highest, and with nitrogen can put it further. Its conduction edge passes over up to as many empty levels that are spread over fewer than ten atoms.", "run_times": ["r²SCAN and HSE06 on the channel's crystal in our DFT code (4 atoms): 11 s on 16 vCPUs (Intel Xeon).", "melt and quench of the insulator on the channel with PET-MAD, 10 runs (294 atoms): 1,360 to 2,120 s each on 16 vCPUs (AMD EPYC).", "r²SCAN relaxation of the stack in our DFT code, 10 runs (384 atoms): 360 to 620 s each on 16 vCPUs (AMD EPYC).", "melt, quench and vibrations of the glass with PET-MAD, on its energy's gradient, 6 runs (104 atoms): 3,682 to 3,884 s each on 4 vCPUs (AMD EPYC).", "r²SCAN relaxation of the glass in our DFT code, 6 runs (104 atoms): 75 to 709 s each on 16 vCPUs (AMD EPYC, Intel Xeon).", "levels of the glass in our DFT code, once with HSE06 and twice with dielectric-dependent PBE0, 6 runs (104 atoms): 273 to 577 s each on 16 vCPUs (AMD EPYC, Intel Xeon)."]}